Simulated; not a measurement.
{"material": "amorphous Hf₀.₉Sc₀.₁O₁.₉₅ on AlGaAs₂", "family": "amorphous insulators on silicon, germanium and other cubic channels", "design": {"channel": "AlGaAs2", "host": "Hf", "guest": "Sc", "share": 0.1, "nitrogen": 0}, "what": "band alignment of amorphous Hf₀.₉Sc₀.₁O₁.₉₅ and AlGaAs₂(001), as the mean of 10 stacks", "method": "A stack is periodic, with two abrupt interfaces on AlGaAs₂(001), and has no native oxide, interlayer, hydrogen or fixed charge. Both of the channel's faces end in Al and Ga. The insulator has just enough extra anions to take the electrons of the faces' cut bonds. The channel is an unstrained, ordered cell of eight atoms, and not a random alloy. The insulator was melted and quenched between the faces by the learned potential PET-MAD, with every mass set to 25 u, under restraints that keep the channel whole, its back bonds free of anions, the anions apart and the film unpolarised. Then r²SCAN relaxed it for up to about eight steps at one k-point, with the channel's inner planes held, and lined up the two sides by the potentials at their atoms. The insulator's edges are medians over 6 cells of the glass alone, which PET-MAD quenched and r²SCAN relaxed. They are from PBE0 with 1/ε∞ of exact exchange, in one snapshot of PET-MAD's zero-point and 300 K vibrations. The channel's edges are HSE06's at r²SCAN's lattice, with the valence edge raised as spin–orbit coupling raises r²SCAN's. The code is our DFT code, but for the channel's lattice and spin–orbit shift and the glass's ε∞, which are VASP's. The optical permittivity is from r²SCAN in VASP.", "check_against_measurements": {"summary": "This method failed its check, against internal photoemission from one group on 12 channels and photoemission from seven groups on silicon. Between channels, a change in the insulator's conduction edge over the channel's valence edge was 0.68 eV off (root mean square), where 0.5 was allowed and predicting no change gives 0.70. A change of insulator was 0.69 eV off for electrons, against 0.64, and 0.87 for holes, against 0.92. Without silica, both were about twice as far off as predicting no change. Against internal photoemission, the conduction edges of insulators other than silica lay 0.5 eV too low on silicon, on average, and 0.5 eV too high on germanium. Barriers for holes were 0.7 eV too high on average, and Al₂O₃'s and HfO₂'s on silicon 0.9 to 2.3 eV too high. Nine of the alloy channels weren't compared, SiGe among them. The channel's gap, which the barrier for electrons subtracts, is unchecked, as are the density, the permittivity and the bonds.", "properties": {}}, "caveats": ["The potential feels no long-range field, and it sets where the ions near the interface end up, and so the interface's dipole. Melting eight pairs again in r²SCAN moved their mean barriers by up to 0.7 eV, and the standard errors leave that out.", "A stack has a gap if r²SCAN gives it over 0.3 eV at its one k-point. The others are averaged in, and the mean is unsound if they are the majority.", "By our own rule, a cell is partly crystallised if its cations' strongest Bragg peak is over half a perfect crystal's. Glassy ones have 0.15 to 0.4 of it, and some lie between.", "The hybrid's gaps of these glasses can miss those of real films by about 2 eV either way. Silica's is 9.9 eV against a measured 8.9 (Afanas'ev and Stesmans, 2000)."], "percent_of_stacks_with_a_gap": 100.0, "channel_gap_ev": 1.736, "values": {"electron_barrier_ev": 1.305, "hole_barrier_ev": 3.021, "insulator_gap_ev": 6.061, "density_g_cm3": 8.464, "optical_permittivity": 4.087}, "standard_errors_of_sampling": {"electron_barrier_ev": 0.073, "hole_barrier_ev": 0.081, "insulator_gap_ev": 0.1, "density_g_cm3": 0.106, "optical_permittivity": 0.057}, "standard_deviation_between_stacks_ev": 0.124, "with_the_glass_edges_from": {"r2scan": {"electron_barrier_ev": 0.694, "hole_barrier_ev": 2.156}, "hse06": {"electron_barrier_ev": 1.154, "hole_barrier_ev": 2.845}, "dielectric_dependent_pbe0_at_rest": {"electron_barrier_ev": 1.497, "hole_barrier_ev": 3.22}}, "partly_crystallised_but_counted_with_the_rest": {"stacks": "0 of 10", "cells_of_the_glass": "0 of 6"}, "definitions": "The barrier for holes is the channel's valence edge less the insulator's, and that for electrons is the insulator's conduction edge less the channel's. By our own rule, the glass's valence edge passes over one filled level for every 20 anions, which in oxides usually puts it 0.2 to 0.7 eV under the highest, and with nitrogen can put it further. Its conduction edge passes over up to as many empty levels that are spread over fewer than ten atoms.", "run_times": ["r²SCAN and HSE06 on the channel's crystal in our DFT code (8 atoms): 41 s on 16 vCPUs (AMD EPYC).", "melt, quench and vibrations of the glass with PET-MAD, 6 runs (106 atoms): 2,211 to 2,326 s each on 4 vCPUs (AMD EPYC).", "r²SCAN relaxation of the glass in our DFT code, 6 runs (106 atoms): 157 to 809 s each on 16 vCPUs (AMD EPYC, Intel Xeon).", "levels of the glass in our DFT code, once with HSE06 and twice with dielectric-dependent PBE0, 6 runs (106 atoms): 526 to 819 s each on 16 vCPUs (AMD EPYC, Intel Xeon).", "melt and quench of the insulator on the channel with PET-MAD, 10 runs (227 atoms): 1,003 to 1,336 s each on 16 vCPUs (AMD EPYC).", "r²SCAN relaxation of the stack in our DFT code, 10 runs (227 atoms): 254 to 584 s each on 16 vCPUs (Intel Xeon)."]}